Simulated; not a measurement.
{"formula": "C26H24CuF2N4O8", "space_group": "P-1", "property": "magnetic ground state among collinear orders", "method": {"name": "r²SCAN+rVV10", "program": "dft", "known_error": "On insulators without a U in our tests, it told rightly whether a magnet has a net moment or is an antiferromagnet in 124 of 135, missed measured ordered moments by 0.4 μB on average, and gave an order to 9 of 22 that really have none. Its competing phases and elements may have used any of our builds. Put on one zero, their energies agreed within 0.13 meV per atom in nine of ten, but about one magnetic run in fifty ended in another state."}, "notes": ["The moments are spins alone, and a site's is that within a sphere whose radius is about 0.4 of its atom's shortest bond.", "A label such as N1 counts that element's sites, in the structure's order.", "r²SCAN binds monovalent Cu in oxides too weakly against divalent Cu and the metal, by about 0.1 eV for each Cu atom in our test against measurement. So it makes Cu₂O unstable against CuO and Cu, though the real one is stable.", "Without a U, the gap in r²SCAN+rVV10 of a compound with moments on an open d shell can be several times too narrow."], "caution": "Some of these results are doubtful; see the notes after them.", "structure": {"cell": {"a": 7.258, "b": 7.647, "c": 12.288, "alpha": 74.01, "beta": 73.79, "gamma": 80.03}, "sites": [["N", "2i", 0.0047, 0.2429, 0.8762], ["N", "2i", 0.0738, 0.0912, 0.3423], ["H", "2i", 0.0826, 0.6103, -0.0021], ["H", "2i", 0.0735, -0.0304, 0.4043], ["H", "2i", 0.0855, 0.3086, 0.1347], ["H", "2i", 0.086, 0.4146, 0.5862], ["H", "2i", 0.093, 0.1214, 0.7372], ["H", "2i", 0.127, 0.0882, 0.2572], ["H", "2i", 0.3126, 0.9398, 0.0612], ["H", "2i", 0.3603, 0.1215, 0.0717], ["H", "2i", 0.353, 0.5794, 0.44], ["H", "2i", 0.4008, 0.7319, 0.2297], ["H", "2i", 0.452, 0.2437, 0.5014], ["H", "2i", 0.4689, 0.4509, 0.918], ["Cu", "1a", 0, 0, 0], ["C", "2i", 0.0005, 0.5789, 0.7125], ["C", "2i", 0.0025, 0.244, 0.3786], ["C", "2i", 0.0442, 0.5992, 0.0907], ["C", "2i", 0.0473, 0.43, 0.1685], ["C", "2i", 0.0516, 0.4151, 0.6777], ["C", "2i", 0.0527, 0.2509, 0.7613], ["C", "2i", 0.3364, 0.8053, 0.8848], ["C", "2i", 0.418, 0.5011, 0.375], ["C", "2i", 0.4279, 0.7029, 0.7926], ["C", "2i", 0.4425, 0.5864, 0.2569], ["C", "2i", 0.4501, 0.783, 0.6743], ["C", "2i", 0.4709, 0.3144, 0.4103], ["C", "2i", 0.484, 0.5158, 0.8261], ["O", "2i", 0.0602, 0.7545, 0.5168], ["O", "2i", 0.1715, 0.8906, 0.8789], ["O", "2i", 0.255, 0.0437, 0.0962], ["O", "2i", 0.4172, 0.7928, 0.9646], ["F", "2i", 0.3983, 0.964, 0.6402]], "relaxed_in": "r²SCAN+rVV10", "starting_structure": "a measured one from the Crystallography Open Database"}, "values": {"magnetic_order": "ferromagnetic", "kind_of_order_is_decided_in_this_method": false, "net_moment_μB_per_formula_unit": 1.0, "magnetisation_T": 0.019, "site_moments_μB": {"N1": 0.05, "Cu": 0.66, "O2": 0.06}}, "ground_state": {"method": "r²SCAN+rVV10", "program": "dft", "energy_above_hull_meV_per_atom": 223}, "notes_on_the_results": {"notes": ["The magnetic order is undecided, since the lowest states are too close to rank with confidence. One of them has opposed spins and no net moment, and the values are for another. The spins lie 7.3 Å or more apart and hardly couple, so they would be paramagnetic at all but the lowest temperatures.", "This is the lowest state found from nine collinear starts. With the full k-points, and relaxed only where that promised a gain, the best other state, in which the share of Cu–Cu pairs that are opposed is all at 7.26 Å, none at 7.65 Å and none at 12.29 Å, lies within 0.1 meV per Cu of it."]}}